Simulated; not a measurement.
{"material": "amorphous SiO₂/largely crystalline HfO₂ with an oxide layer of 50% La and 50% Zr, at 3.6×10¹⁴ cations/cm²", "family": "thinner and thicker dipole layers between amorphous silica and largely crystalline hafnia", "design": {"dopant": "La", "codopant": "Zr", "share": 50, "cations": 4}, "added_cations_1e14_per_cm2": {"La": 1.81, "Zr": 1.81}, "method": "Learned potentials made this structure. NEP89 quenched the two films, and PET-MAD relaxed them, and then, with every mass set to 25 u, melted the middle of the stack at 5000 K, held it at 3200 K for 4.5 ps, cooled it to 1400 K in 9 ps and then to 100 K, and relaxed it. r²SCAN at 500 eV (PAW, Γ point, dipole correction) then relaxed it for up to 12 steps, towards 0.12 eV/Å. Atoms tagged 0 stayed where the potentials put them, and those tagged 2 moved as one body. The undoped stacks' and crystalline oxides' values were calculated beforehand in the DFT code, with the same PAW files. A threshold shift is the vacuum step of a blank, which is the same stack with a layer of HfO₂, less this stack's. The blank's layer has as many cations as this one. What HSE06 adds to the blank is taken from a blank with eight. No cell was tested for whether bonds still join the silica to the hafnia.", "check_against_measurements": "At this dose the method failed its check. With La, Al and Y, mean shifts from the blank were 0.165 V off, where predicting no shift gives 0.166, though the three came out in the measured order. From the stack with no layer, which wasn't the check's zero, they were 0.05 V off. The measured values were interpolated or scaled from other doses, and the other elements and quantities are unchecked at this one. Measured with La alone, in other stacks: −55 mV for each 10¹⁴/cm² (Suarez-Segovia et al., IEEE Electron Device Letters), and −0.35 V from a cap of unknown dose (Sato et al., VLSI Symposium 2008). No measured shift was compared for Zr.", "limits": "There is no silicon channel, gate metal or fixed charge, and the layer was put at the interface by hand. The potentials have no explicit long-range electrostatics. PET-MAD's energies favour large dipoles more than r²SCAN's do, so it probably exaggerates differences between layers. The slab's free faces can set its gap. The melt's height is fixed by an assumed volume for each oxide, which the added thickness mostly repeats.", "note": "This is one small glass. Its step scatters from glass to glass by 0.6 to 1.2 V, depending on the layer, so only the mean of many is a prediction. A state's shares are as the DFT code divides it among the atoms, and another division would give other shares.", "zero_of_the_shifts": "The blank only adds HfO₂ to HfO₂, which should shift nothing, yet its vacuum step lies 0.21 ± 0.05 V from that of the stack with no layer, for an unknown cause. So the zero of these shifts is unsure by about that much, and those from the blank were mostly more negative than the measured ones.", "threshold_shift_of_all_cells_V": {"mean": -0.257, "standard_error": 0.071, "cells": 127, "mean_from_the_stack_with_no_layer": -0.046}, "r2SCAN": {"vacuum_step_hafnia_less_silica_eV": -1.649, "slab_gap_eV": 4.179, "highest_filled_state_shares": {"O": 0.95, "Si": 0.0, "Hf": 0.05, "La": 0.0, "Zr": 0.0}, "lowest_empty_state_shares": {"O": 0.41, "Si": 0.0, "Hf": 0.59, "La": 0.0, "Zr": 0.0}, "threshold_shift_V": -0.722, "largest_force_left_eV_per_angstrom": 0.083, "dopants": {"La": {"effective_coordination_number": 5.02, "oxygen_bond_angstrom": 2.443, "share_of_its_oxygens_on_Si": 0.73, "share_of_its_oxygens_on_Hf": 0.55}, "Zr": {"effective_coordination_number": 4.91, "oxygen_bond_angstrom": 2.053, "share_of_its_oxygens_on_Si": 0.3, "share_of_its_oxygens_on_Hf": 0.7}}, "Si_O_Si_bridges": 39, "oxygens_on_one_Si": 18, "O_O_bonds": 0}, "structure_from_the_learned_potentials": {"cell_angstrom": [10.5, 10.5, 29.0], "elements": "O O Si O Si Si Si O O O O Si O O O O O O O Si O Si O Si O Si Si O O Si O Si O O O O O Si O O Si O Si Si O O Si O O O O Si Si O O O Si O Si O O O O O O O O Si O Si Si O O O O O Hf O O Hf Hf Hf O O Hf O O O O O Hf O O Hf Hf Hf Hf O O O O O Hf O Hf O O O Hf O O O O O O O Hf Hf Hf Hf Hf O Hf Hf O O O O O O Hf O O Hf O O O Hf O O Hf O O O O La O La Zr O O O O Zr O", "tags": "10101110010010010110101010010010010000111011101000000100111001110110001011212111111121122221121212111121122121122222111111212111111121111221111111111111111", "positions_angstrom": [[4.045, 1.58, 10.283], [4.858, 1.587, 7.905], [5.021, 6.904, 9.778], [4.294, 5.002, 6.983], [3.852, 9.458, 13.484], [5.436, 2.172, 10.974], [3.258, 7.912, 17.58], [9.667, 4.363, 6.388], [8.791, 8.791, 8.531], [6.741, 2.449, 16.28], [9.619, 6.216, 8.051], [8.195, 3.984, 7.009], [4.471, 6.097, 11.025], [8.882, 0.385, 5.437], [7.023, 5.058, 6.652], [8.141, 5.341, 10.73], [2.601, 3.229, 6.172], [4.951, 2.631, 12.435], [8.65, 2.831, 11.0], [2.325, 1.642, 6.273], [2.848, 0.242, 13.338], [7.65, 1.052, 6.282], [3.434, 5.982, 14.986], [9.894, 7.629, 8.788], [7.596, 9.367, 11.884], [5.708, 5.776, 7.24], [1.197, 8.036, 6.512], [3.102, 8.007, 13.369], [0.794, 8.129, 8.109], [0.125, 5.529, 6.957], [1.368, 5.921, 13.464], [8.999, 10.402, 8.537], [2.305, 1.253, 7.876], [5.424, 0.729, 17.675], [0.942, 1.291, 5.53], [7.701, 0.554, 7.834], [5.988, 5.991, 8.828], [3.509, 1.893, 8.782], [5.941, 8.156, 10.276], [6.648, 5.813, 15.169], [1.339, 4.512, 12.704], [0.524, 9.231, 5.659], [6.13, 8.601, 11.809], [2.266, 6.973, 14.333], [9.14, 6.734, 12.777], [8.339, 3.732, 8.605], [9.457, 6.082, 11.381], [3.242, 3.494, 8.792], [4.696, 9.592, 7.349], [5.389, 7.23, 6.579], [7.774, 2.646, 6.23], [4.857, 0.524, 6.647], [4.173, 8.086, 7.256], [6.198, 3.468, 10.286], [3.883, 7.493, 8.75], [3.593, 0.827, 5.664], [7.786, 3.864, 10.114], [9.596, 4.331, 14.842], [8.797, 0.468, 14.302], [1.544, 5.079, 7.617], [6.196, 0.616, 5.749], [8.781, 0.952, 12.669], [6.575, 1.013, 10.972], [10.045, 7.197, 10.35], [0.556, 6.672, 5.891], [9.049, 0.306, 10.103], [10.486, 4.748, 11.719], [10.387, 0.167, 6.016], [2.803, 8.039, 6.396], [2.924, 4.26, 7.387], [7.992, 0.352, 11.324], [10.269, 0.291, 7.627], [5.058, 2.776, 20.125], [8.643, 1.262, 20.686], [6.136, 4.587, 21.74], [9.632, 2.61, 17.774], [1.861, 6.334, 22.716], [5.009, 6.342, 20.369], [1.229, 4.072, 17.151], [1.517, 6.111, 19.129], [6.38, 6.365, 17.171], [5.557, 2.67, 17.974], [4.683, 9.536, 14.871], [8.561, 8.007, 20.737], [9.546, 1.085, 22.494], [7.345, 3.071, 19.097], [3.449, 2.644, 17.717], [6.134, 1.087, 21.747], [8.332, 2.835, 22.841], [3.19, 8.085, 22.678], [7.024, 6.34, 21.121], [7.766, 7.849, 16.807], [10.088, 6.569, 18.627], [1.861, 9.831, 22.72], [4.092, 8.156, 20.856], [7.024, 2.836, 21.122], [0.519, 2.975, 15.59], [8.33, 6.329, 22.837], [7.277, 6.561, 19.062], [0.767, 3.043, 13.352], [1.015, 1.094, 15.953], [7.908, 9.893, 19.205], [9.548, 4.585, 22.482], [2.618, 9.224, 16.938], [9.168, 3.137, 12.885], [3.186, 1.083, 22.668], [0.109, 2.827, 21.778], [2.882, 7.904, 19.172], [7.024, 9.837, 21.125], [8.509, 4.638, 20.722], [2.54, 6.251, 20.905], [8.329, 9.831, 22.847], [0.108, 6.333, 21.781], [0.108, 9.831, 21.79], [6.133, 8.087, 21.748], [0.821, 4.58, 23.554], [4.097, 4.618, 20.832], [4.125, 0.991, 20.944], [0.842, 9.629, 16.115], [9.07, 4.37, 18.75], [3.182, 4.631, 16.636], [2.368, 6.51, 17.271], [9.546, 8.085, 22.49], [8.702, 8.079, 18.572], [3.188, 4.587, 22.666], [0.816, 1.131, 19.27], [5.137, 9.833, 20.245], [2.769, 9.907, 20.938], [4.81, 7.592, 17.323], [7.394, 3.832, 13.37], [5.667, 0.539, 15.736], [7.355, 10.425, 14.738], [0.821, 1.085, 23.563], [1.748, 2.853, 18.857], [4.551, 1.883, 14.913], [4.906, 9.57, 12.241], [10.022, 9.586, 17.688], [1.86, 2.832, 22.715], [0.82, 8.079, 23.562], [0.503, 4.336, 19.577], [9.472, 0.854, 18.786], [2.49, 3.444, 15.092], [3.038, 4.7, 19.012], [2.662, 2.7, 20.782], [2.821, 4.044, 12.336], [8.088, 7.784, 14.363], [6.261, 7.405, 12.882], [5.127, 5.282, 12.946], [3.234, 2.213, 13.529], [9.81, 9.772, 14.613], [8.072, 4.992, 17.166], [9.157, 1.972, 14.791], [1.194, 7.861, 15.15], [7.676, 4.011, 15.407], [5.177, 4.624, 17.209]]}, "structure_after_r2SCAN": {"cell_angstrom": [10.5, 10.5, 29.0], "elements": "O O Si O Si Si Si O O O O Si O O O O O O O Si O Si O Si O Si Si O O Si O Si O O O O O Si O O Si O Si Si O O Si O O O O Si Si O O O Si O Si O O O O O O O O Si O Si Si O O O O O Hf O O Hf Hf Hf O O Hf O O O O O Hf O O Hf Hf Hf Hf O O O O O Hf O Hf O O O Hf O O O O O O O Hf Hf Hf Hf Hf O Hf Hf O O O O O O Hf O O Hf O O O Hf O O Hf O O O O La O La Zr O O O O Zr O", "tags": "10101110010010010110101010010010010000111011101000000100111001110110001011212111111121122221121212111121122121122222111111212111111121111221111111111111111", "positions_angstrom": [[4.031, 1.604, 10.289], [4.858, 1.587, 7.905], [5.031, 6.924, 9.776], [4.294, 5.002, 6.983], [3.781, 9.626, 13.483], [5.394, 2.248, 10.987], [3.206, 8.106, 17.627], [9.667, 4.363, 6.388], [8.791, 8.791, 8.531], [6.666, 2.64, 16.334], [9.619, 6.216, 8.051], [8.195, 3.984, 7.009], [4.472, 6.133, 11.031], [8.882, 0.385, 5.437], [7.023, 5.058, 6.652], [8.106, 5.4, 10.69], [2.601, 3.229, 6.172], [4.879, 2.749, 12.425], [8.614, 2.902, 11.038], [2.325, 1.642, 6.273], [2.788, 0.417, 13.313], [7.65, 1.052, 6.282], [3.34, 6.173, 15.046], [9.894, 7.629, 8.788], [7.524, 9.458, 11.94], [5.708, 5.776, 7.24], [1.197, 8.036, 6.512], [3.002, 8.187, 13.405], [0.794, 8.129, 8.109], [0.125, 5.529, 6.957], [1.297, 6.086, 13.489], [8.999, 10.402, 8.537], [2.305, 1.253, 7.876], [5.339, 0.938, 17.714], [0.942, 1.291, 5.53], [7.701, 0.554, 7.834], [5.988, 5.991, 8.828], [3.509, 1.893, 8.782], [5.924, 8.19, 10.298], [6.604, 5.984, 15.218], [1.272, 4.661, 12.757], [0.524, 9.231, 5.659], [6.054, 8.695, 11.821], [2.18, 7.148, 14.368], [9.007, 6.812, 12.766], [8.339, 3.732, 8.605], [9.385, 6.16, 11.384], [3.242, 3.494, 8.792], [4.696, 9.592, 7.349], [5.389, 7.23, 6.579], [7.774, 2.646, 6.23], [4.857, 0.524, 6.647], [4.173, 8.086, 7.256], [6.172, 3.51, 10.259], [3.883, 7.493, 8.75], [3.593, 0.827, 5.664], [7.762, 3.905, 10.105], [9.548, 4.462, 14.894], [8.73, 0.606, 14.34], [1.544, 5.079, 7.617], [6.196, 0.616, 5.749], [8.738, 1.044, 12.701], [6.536, 1.094, 11.026], [10.038, 7.238, 10.358], [0.556, 6.672, 5.891], [8.997, 0.327, 10.111], [10.422, 4.855, 11.767], [10.387, 0.167, 6.016], [2.803, 8.039, 6.396], [2.924, 4.26, 7.387], [7.957, 0.428, 11.35], [10.269, 0.291, 7.627], [4.998, 3.008, 20.197], [8.587, 1.49, 20.753], [6.082, 4.821, 21.808], [9.553, 2.798, 17.867], [1.807, 6.567, 22.785], [4.958, 6.573, 20.439], [1.17, 4.232, 17.209], [1.46, 6.347, 19.215], [6.333, 6.551, 17.216], [5.482, 2.872, 18.037], [4.609, 9.751, 14.868], [8.508, 8.224, 20.805], [9.492, 1.318, 22.563], [7.271, 3.31, 19.17], [3.382, 2.858, 17.817], [6.08, 1.32, 21.815], [8.278, 3.068, 22.909], [3.136, 8.319, 22.746], [6.97, 6.573, 21.19], [7.711, 8.031, 16.854], [10.036, 6.818, 18.697], [1.807, 10.064, 22.788], [4.038, 8.387, 20.926], [6.97, 3.07, 21.19], [0.479, 3.13, 15.642], [8.276, 6.563, 22.905], [7.228, 6.747, 19.12], [0.714, 3.187, 13.406], [0.966, 1.243, 15.978], [7.845, 10.106, 19.284], [9.494, 4.819, 22.55], [2.554, 9.41, 16.978], [9.108, 3.246, 12.924], [3.132, 1.316, 22.736], [0.055, 3.061, 21.846], [2.859, 8.136, 19.224], [6.97, 10.07, 21.193], [8.458, 4.864, 20.794], [2.496, 6.504, 20.98], [8.276, 10.064, 22.916], [0.054, 6.566, 21.849], [0.054, 10.064, 21.858], [6.08, 8.32, 21.817], [0.767, 4.814, 23.623], [4.042, 4.851, 20.901], [4.074, 1.224, 21.02], [0.769, 9.794, 16.172], [8.998, 4.591, 18.813], [3.103, 4.83, 16.689], [2.298, 6.712, 17.35], [9.492, 8.319, 22.558], [8.636, 8.292, 18.622], [3.134, 4.82, 22.735], [0.768, 1.352, 19.378], [5.085, 10.066, 20.321], [2.714, 10.135, 21.014], [4.755, 7.772, 17.36], [7.345, 3.957, 13.42], [5.591, 0.738, 15.774], [7.28, 10.603, 14.792], [0.767, 1.319, 23.632], [1.689, 3.081, 18.942], [4.493, 2.083, 14.934], [4.818, 9.663, 12.217], [9.975, 9.787, 17.766], [1.806, 3.066, 22.783], [0.766, 8.313, 23.63], [0.433, 4.572, 19.627], [9.444, 1.05, 18.866], [2.432, 3.622, 15.146], [2.963, 4.927, 19.094], [2.603, 2.94, 20.868], [2.757, 4.199, 12.391], [8.017, 7.929, 14.375], [6.161, 7.526, 12.929], [5.078, 5.4, 12.988], [3.166, 2.373, 13.554], [9.728, 9.903, 14.68], [8.026, 5.185, 17.207], [9.11, 2.102, 14.825], [1.111, 8.013, 15.208], [7.634, 4.181, 15.456], [5.105, 4.814, 17.248]]}, "run_times": ["melt and quench of 2 cells with the learned potential PET-MAD, 64 runs (155 atoms): 3,767 to 5,596 s each on 4 vCPUs (AMD EPYC, Intel Xeon).", "r²SCAN relaxation, 128 runs (155 atoms): 109 to 782 s each on 16 vCPUs (AMD EPYC, Intel Xeon).", "HSE06 single point, 3 runs (155 atoms): 532 to 714 s each on 16 vCPUs (AMD EPYC, Intel Xeon)."]}